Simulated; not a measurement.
{"formula": "Cu2MgBr4", "space_group": "I-42m", "property": "spin–orbit splittings at the band edges", "method": {"name": "r²SCAN with spin–orbit coupling", "program": "dft", "known_error": "In our tests on 11 semiconductors with no atom heavier than tellurium, r²SCAN's split-off energies were typically 5% under the measured ones (in Carrier and Wei, arXiv:cond-mat/0403409), while its gaps are usually too narrow, and its spin splittings have had only one test against measurement (Sakano et al., arXiv:1205.3005)."}, "notes": ["The bands, and so the gap, were made self-consistent with spin–orbit coupling, with no atom moved.", "Coordinates of k are in the reciprocal axes of the conventional cell.", "The remaining notes are on the crystal's structure and ground state.", "r²SCAN binds monovalent Cu in halides too weakly against divalent Cu and the metal, by 0.3 to 0.5 eV for each Cu atom in our tests against measurement. So it makes the real CuCl, CuBr and CuI unstable, and halides with less Cu too stable.", "r²SCAN+rVV10 puts Cu's and Ag's filled d levels too high, so such a compound's gap is typically 1 to 2 eV too narrow, and can close."], "values": {"r²SCAN_gap_without_the_coupling_eV": 1.94, "r²SCAN_gap_with_the_coupling_eV": 1.93, "valence_top_at": "near k = (0.02, 0.01, 0.03)", "conduction_bottom_at": "Γ", "valence_spin_splitting_meV": 8, "valence_spin_splitting_coefficient_α_eV_Å": 0.16, "conduction_spin_splitting_meV": 0, "conduction_spin_splitting_coefficient_α_eV_Å": "under 0.05"}, "structure": {"cell": {"a": 5.642, "c": 11.125}, "sites": [["Cu", "4d", 0, 0.5, 0.25], ["Mg", "2a", 0, 0, 0], ["Br", "8i", 0.2375, 0.2375, 0.3762]], "relaxed_in": "r²SCAN+rVV10", "starting_structure": "a calculated one, made by putting other elements into a structure from the Materials Project or the Crystallography Open Database and relaxing it with the learned potential PET-OMat"}, "ground_state": {"method": "r²SCAN+rVV10", "program": "dft", "energy_above_hull_meV_per_atom": 76, "magnetic_order": "none"}, "notes_on_the_results": {"notes": ["Without the coupling, the valence edge at Γ has three levels within 218 meV. With it, the second pair of levels there lies 8.2 meV lower than the first, and the third 223 meV lower. The closest fit to one threefold level has a split-off energy of 12 meV. That doesn't count as a value, since unrelated levels can fit so small an energy by chance.", "Without the coupling, the conduction edge isn't a threefold level that lies clear of the other bands, so it gets no split-off energy.", "Spins at the valence edge: the band's two branches lie 7.7 meV apart. The edge lies 0.031 Å⁻¹ from Γ, where time reversal makes them meet, and 1.5 meV higher than the band there. Near Γ they part by 2αk, with a linear coefficient α of 0.16 eV Å across [0 0 1] and next to nothing along it. The two branches carry next to no spin.", "Spins at the conduction edge: the band's two branches lie within 1 meV of each other. Near Γ they have no splitting that is linear in k, or one with a coefficient under 0.05 eV Å."]}, "run_times": {"this_property": ["r²SCAN single point, 2 runs (7 atoms): 6 s (75 k-points) and 19 s (245 k-points) on 4 vCPUs.", "r²SCAN single point with band energies, 2 runs (7 atoms, 75 k-points): 11 s (bands at 3 k-points) and 19 s (bands at 38 k-points) on 4 vCPUs (Intel Xeon).", "r²SCAN+SOC single point with band energies (7 atoms, 75 k-points, with a search for the band edges over many further k-points): 39 s on 16 vCPUs (Intel Xeon).", "Together these used 14 vCPU-minutes."]}}